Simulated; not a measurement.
{"formula": "PaHSeCl", "space_group": "R3m", "property": "band gap", "method": {"name": "HSE06, without phonons or spin–orbit coupling", "program": "dft", "known_error": "We have no test on such magnets, and in our tests on four magnetic dioxides of actinides HSE06 missed the measured gap by 0.3 eV on average."}, "notes": ["The least direct gap is taken within one spin.", "HSE06's band edges were sought on its k-mesh, at points where the ground state's bands lie at or near their edges, and where its own levels pointed to a narrower gap. So a place that symmetry doesn't fix is usually taken from those bands, and is only rough.", "HSE06 with spin–orbit coupling isn't set up here for magnets.", "Spin–orbit coupling, which is left out, splits a partly filled f shell, and may change this gap markedly.", "Coordinates of k are in the reciprocal axes of the conventional cell.", "The remaining notes are on the crystal's structure and ground state.", "Few compounds of Pa have been made, so a missing competing phase is likelier than usual.", "A partly filled 5f shell has several states in r²SCAN, and a calculation can end in one that is up to 0.1 eV per atom above the lowest, with another gap and another ranking of the magnetic orders.", "r²SCAN puts the filled 5f levels of protactinium too high and the empty ones too low, which can close a gap, and then makes its magnetic order unreliable.", "r²SCAN+rVV10 can give a metal moments that are too large, or that the real one lacks, and can choose the wrong order."], "caution": "Some of these results are doubtful; see the notes after them.", "values": {"band_gap_eV": 1.94, "gap_type": "indirect", "valence_top_at": "near k = (0.14, 0.14, 0)", "conduction_bottom_at": "near k = (0.29, 0.29, 0)", "least_direct_gap_eV": 2.0, "least_direct_gap_at": "near k = (0.14, 0.14, 1.5)", "band_gap_with_spin_orbit_eV": null, "sizes_of_the_largest_moments_within_atomic_spheres_μB": {"Pa": 0.76}}, "structure": {"cell": {"a": 3.89, "c": 19.653}, "sites": [["Pa", "3a", 0, 0, 0], ["H", "3a", 0, 0, 0.3282], ["Se", "3a", 0, 0, 0.7559], ["Cl", "3a", 0, 0, 0.5746]], "relaxed_in": "r²SCAN+rVV10", "starting_structure": "a calculated one from the Alexandria database"}, "ground_state": {"method": "r²SCAN+rVV10", "program": "dft", "energy_above_hull_meV_per_atom": 26, "band_gap_eV": 0.0, "band_gap_with_spin_orbit_eV": 0.0, "magnetic_order": "ferromagnetic", "kind_of_order_is_decided_in_this_method": false}, "notes_on_the_results": {"notes": ["Both edges belong to the majority spin.", "HSE06's state is the lower of two that were found with the d or f orbitals filled differently, by 3 meV per atom.", "The structure was relaxed as a metal's, since r²SCAN+rVV10 leaves it no gap.", "The remaining notes are on the crystal's structure and ground state.", "The ground state's moments on protactinium are the spins alone, without the orbital moments that spin–orbit coupling brings. The real moments on protactinium, and their order, may be quite different, or they may vanish.", "The magnetic order is undecided, since the lowest states are too close to rank with confidence.", "Spin–orbit coupling takes the ground state's density of states at the Fermi level from 0.43 to 0.31 per eV per atom."]}, "run_times": {"this_property": ["HSE06 single point with band energies, 3 runs (4 atoms, 196 k-points, spin-polarised): from 55 s (bands at 4 k-points) to 3.1 min (bands at 14 k-points) on 16 vCPUs, summing to 6.3 min.", "PBEsol+U single point, 2 runs (4 atoms, 32 k-points, spin-polarised): 3 to 12 s each on 4 vCPUs (Intel Xeon).", "PBEsol+U search for the lowest filling of the orbitals (4 atoms, 32 k-points, spin-polarised, light settings): 39 s on 4 vCPUs (Intel Xeon).", "Together these used 1.7 vCPU-hours."]}}